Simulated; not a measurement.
{"formula": "Ti3VCo2", "space_group": "P4/mmm", "property": "Bader charges", "method": {"name": "r²SCAN, with Bader's analysis of the density", "program": "our DFT code", "known_error": "In our tests on over 100 crystals, our DFT code's and VASP's mean charges of an element differed by 0.01 e in the median, and by about 0.3 e at most, in perchlorates, where our DFT code's match a calculation with all the electrons."}, "notes": ["Sites are numbered by element in the order of the structure's list, and are given only where an element's atoms differ by 0.05 e or more.", "A Bader charge is not an oxidation state: in a salt it's usually smaller, and in an alloy it also counts how the atoms share the space.", "Our own script averages the atoms' charges, and gives any maximum of the density on a bond between two like atoms of a non-metal or metalloid to those atoms.", "Electrons between the atoms, as in an electride, count as an atom's unless the density has a maximum there.", "The remaining notes are on the crystal's structure and ground state.", "r²SCAN puts the magnetic metals Cr, Fe and Co too low in energy beside many of their compounds, so one that has been made can seem unstable, most of all where that element is among its competing phases.", "r²SCAN can give a metal moments that are too large, or that the real one lacks, and can choose the wrong order."], "structure": {"cell": {"a": 3.014, "c": 9.239}, "sites": [["Ti", "1a", 0, 0, 0], ["Ti", "2g", 0, 0, 0.3234], ["V", "1d", 0.5, 0.5, 0.5], ["Co", "2h", 0.5, 0.5, 0.1567]], "relaxed_in": "r²SCAN", "starting_structure": "a calculated one from the Alexandria database"}, "values": {"mean_charges_e": {"Ti": 1.09, "V": -0.58, "Co": -1.34}, "charges_of_unlike_sites_e": {"Ti1": 1.32, "Ti2": 0.98}, "mean_basin_volumes_Å3": {"Ti": 10.9, "V": 16.8, "Co": 17.2}}, "ground_state": {"method": "r²SCAN", "program": "our DFT code", "energy_above_hull_meV_per_atom": 34, "magnetic_order": "ferrimagnetic"}, "run_times": {"this_property": ["Our DFT code, r²SCAN single point with Bader charges (6 atoms, 1,024 k-points, spin-polarised): 87 s on 4 vCPUs (AMD EPYC)."]}}